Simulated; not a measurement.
{"property": "binding energies and charge levels of a defect pair", "host": "monoclinic HfO₂", "formula": "HfO2", "space_group": "P2_1/c", "defect": "Lu on a site of Hf next to S on a site of O", "symbol": "Lu_Hf–S_O", "method": "The defects' values and the gaps are calculated by DFT, and not measured. The main ones are the hybrid HSE06's, with PBE0's and r²SCAN's beside them where those were obtained. The program is the DFT code, a plane-wave PAW code, at 420 eV, with one mean-value k-point in each supercell. In every functional the cell is held at r²SCAN's lattice, and the host's sites and the distances between them are r²SCAN's. At each charge r²SCAN relaxed many starts in the small cell (sites, bonds made or broken, spins and random moves), and the best of those in the main cell. HSE06 then relaxed the best few at the charges that might be stable, with further starts where a carrier might settle on one atom. PBE0, whose gap is wider, relaxed HSE06's lowest states again. Charged cells have Kumagai and Oba's correction (Phys. Rev. B 89, 195205), by our own code, with the static permittivity. Band edges are the perfect crystal's in the same functional, a hybrid's from a coarse mesh plus r²SCAN's change to a fine one, and they aren't shifted to the measured gap. As a check of the size, r²SCAN's lowest structures were relaxed again in the large cell. There is no spin–orbit coupling, dispersion term or vibrational energy. Each run's spin is collinear and fixed. Open shells with no net spin were tried only on dangling bonds in a covalent crystal, or where some moments had turned over by themselves. Holes on separate anions were mostly tried only with parallel spins, so their net spin is undecided.", "known_error": "Against 60 measured levels of pairs, most of them in Si and none a deep one in an oxide, this method's HSE06 missed by 0.09 eV on average and by at most 0.42, so close levels or spins may be in the wrong order, and 14 of the 60 came out metastable or at or beyond a band's edge. Against 18 measured binding energies HSE06 missed by 0.21 eV on average and by at most 0.74, nearly always binding too strongly. Other functionals' values weren't checked against measurements. Levels in wide-gap oxides and nitrides are probably less sure, since they move with the share of exact exchange. The large cell moved about 95% of r²SCAN's levels and bindings by 0.09 eV or less, though it tends to move a layered host's further. Searching 61 defects again, with three times the random moves, found a lower state in HSE06 for 5 of them, by 0.2 to 0.5 eV, and at 7 of 183 stable charges.", "definitions": "The two parts are nearest neighbours of their kinds of site, and an interstitial lies beside its partner or on an atom beside it. A binding energy is the separate parts' energy less the pair's, so it's positive where they attract. At a fixed charge the parts share it in the cheapest way that their counted states allow, which may leave a hole (h⁺) or an electron (e⁻) to the crystal. At a given Fermi level each has its own stable charge, and electrons come and go at that level. A neutral defect is the lowest of its neutral state and its charged ones with their carriers given to the crystal, at the band's edge or self-trapped. Each charge has the lowest sites, shape and spin that were found for it, so a level may join states on unlike sites. Levels are thermodynamic. Stable charges, structures and unlabelled values are HSE06's. A level at or just beyond an edge is of a localised state, and may lie inside the real gap, above all where HSE06's is too narrow. Another functional's values are for the same charges, from its own valence band, and may lie outside its own gap. They're left out where no such state was obtained in it, or its lowest isn't counted. A state isn't counted if a carrier has over 30% of its weight spread on the far half of the atoms, so shallow, hydrogen-like levels are missing, and such a donor or acceptor shows as charged across the gap. Nor is one in which the host breaks down at an extreme charge, by joining its anions with more holes than the parts bring or by further atoms leaving their sites, though most that have a milder charge's shape do count, as do most pairs with v_O at +2. Such states weren't searched in full. A state's energy is its cell's less the perfect cell's, with its electrons exchanged at the valence band's top and no reservoir for its atoms. Its nearest atoms are in Å from its middle. An atom's moment is the spin in its share of the cell, which can be a neighbour's dangling bond's. A small v is a vacancy.", "notes_with_values_in_HSE06_unless_they_name_another_method": ["Some of these results are doubtful; see the notes after them."], "band_gap_eV": {"HSE06": 5.69, "PBE0": 6.45, "r2SCAN": 4.59}, "binding_energies": {"at_fixed_charge": [{"reaction": "Lu_Hf(-1) + S_O(+8) → Lu_Hf–S_O(+7)", "doubt": "Undecided, since in HSE06 it would move by -1.3 eV with the rearranged states that aren't counted.", "binding_eV": {"HSE06": 1.9, "PBE0": 1.9, "r2SCAN": 1.84, "r2SCAN_in_the_large_cell": 1.95}}, {"reaction": "Lu_Hf(-1) + S_O(+6) → Lu_Hf–S_O(+5)", "doubt": "Undecided, since in HSE06 it would move by -1.4 eV with the rearranged states that aren't counted.", "binding_eV": {"HSE06": 1.79, "PBE0": 1.79, "r2SCAN": 1.74, "r2SCAN_in_the_large_cell": 1.75}}, {"reaction": "Lu_Hf(-1) + S_O(+4) → Lu_Hf–S_O(+3)", "binding_eV": {"HSE06": 1.24, "PBE0": 1.25, "r2SCAN": 1.25, "r2SCAN_in_the_large_cell": 1.19}}, {"reaction": "Lu_Hf(-1) + S_O(+2) → Lu_Hf–S_O(+1)", "binding_eV": {"HSE06": 0.76, "PBE0": 0.76, "r2SCAN": 0.73, "r2SCAN_in_the_large_cell": 0.74}}, {"reaction": "Lu_Hf(-1) + S_O(0) → Lu_Hf–S_O(-1)", "binding_eV": {"HSE06": 0.19, "PBE0": 0.19, "r2SCAN": 0.17, "r2SCAN_in_the_large_cell": 0.2}}], "by_fermi_level_in_HSE06": [{"fermi_level": "the host's own trapped hole's", "reaction": "Lu_Hf(+1) + S_O(+8) + 2 e⁻ → Lu_Hf–S_O(+7)", "doubt": "Undecided, since in HSE06 it would move by -1.6 eV with the rearranged states that aren't counted.", "binding_eV": {"HSE06": 1.38}}, {"fermi_level": "mid-gap", "reaction": "Lu_Hf(-1) + S_O(0) → Lu_Hf–S_O(-1)", "binding_eV": {"HSE06": 0.19}}, {"fermi_level": "the conduction band's bottom", "reaction": "Lu_Hf(-1) + S_O(-1) → Lu_Hf–S_O(-1) + e⁻", "binding_eV": {"HSE06": 0.07}}], "between_neutral_defects_in_HSE06": {"binding_eV": {"HSE06": 1.59}, "with_their_carriers_in_the_crystal": []}}, "stable_charges_in_HSE06": [7, 5, 3, 1, -1], "charge_transition_levels": [{"transition": "(+7/+5)", "above_valence_band_eV": {"HSE06": 0.47, "PBE0": 0.85, "r2SCAN": -0.29, "r2SCAN_in_the_large_cell": -0.18}, "below_conduction_band_in_HSE06_eV": 5.22}, {"transition": "(+5/+3)", "above_valence_band_eV": {"HSE06": 1.29, "PBE0": 1.67, "r2SCAN": 0.47, "r2SCAN_in_the_large_cell": 0.51}, "below_conduction_band_in_HSE06_eV": 4.4}, {"transition": "(+3/+1)", "above_valence_band_eV": {"HSE06": 1.7, "PBE0": 2.08, "r2SCAN": 0.93, "r2SCAN_in_the_large_cell": 0.92}, "below_conduction_band_in_HSE06_eV": 3.98}, {"transition": "(+1/-1)", "above_valence_band_eV": {"HSE06": 2.31, "PBE0": 2.69, "r2SCAN": 1.51, "r2SCAN_in_the_large_cell": 1.51}, "below_conduction_band_in_HSE06_eV": 3.38}], "levels_of_metastable_charges_between": [{"transition": "(+7/+6)", "above_valence_band_eV": {"HSE06": 1.4, "r2SCAN": 0.49}, "below_conduction_band_in_HSE06_eV": 4.29}, {"transition": "(+5/+4)", "above_valence_band_eV": {"HSE06": 2.06, "r2SCAN": 1.07}, "below_conduction_band_in_HSE06_eV": 3.62}, {"transition": "(+4/+3)", "above_valence_band_eV": {"HSE06": 0.52, "r2SCAN": -0.14}, "below_conduction_band_in_HSE06_eV": 5.17}, {"transition": "(+3/+2)", "above_valence_band_eV": {"HSE06": 2.17, "r2SCAN": 1.26}, "below_conduction_band_in_HSE06_eV": 3.52}, {"transition": "(+2/+1)", "above_valence_band_eV": {"HSE06": 1.23, "r2SCAN": 0.6}, "below_conduction_band_in_HSE06_eV": 4.45}, {"transition": "(+1/0)", "above_valence_band_eV": {"HSE06": 2.73, "r2SCAN": 1.8}, "below_conduction_band_in_HSE06_eV": 2.95}, {"transition": "(0/-1)", "above_valence_band_eV": {"HSE06": 1.89, "r2SCAN": 1.22}, "below_conduction_band_in_HSE06_eV": 3.8}], "parts_alone": {"Lu_Hf": {"stable_charges_in_HSE06": [1, 0, -1], "charge_transition_levels": [{"transition": "(+1/0)", "above_valence_band_eV": {"HSE06": 0.24, "PBE0": 0.62}, "below_conduction_band_in_HSE06_eV": 5.45}, {"transition": "(0/-1)", "above_valence_band_eV": {"HSE06": 0.49, "PBE0": 0.87}, "below_conduction_band_in_HSE06_eV": 5.2}]}, "S_O": {"stable_charges_in_HSE06": [8, 6, 4, 2, 0, -1], "charge_transition_levels": [{"transition": "(+8/+6)", "above_valence_band_eV": {"HSE06": 0.42, "PBE0": 0.8, "r2SCAN": -0.34, "r2SCAN_in_the_large_cell": -0.28}, "below_conduction_band_in_HSE06_eV": 5.27}, {"transition": "(+6/+4)", "above_valence_band_eV": {"HSE06": 1.02, "PBE0": 1.39, "r2SCAN": 0.22, "r2SCAN_in_the_large_cell": 0.23}, "below_conduction_band_in_HSE06_eV": 4.67}, {"transition": "(+4/+2)", "above_valence_band_eV": {"HSE06": 1.46, "PBE0": 1.84, "r2SCAN": 0.67, "r2SCAN_in_the_large_cell": 0.69}, "below_conduction_band_in_HSE06_eV": 4.22}, {"transition": "(+2/0)", "above_valence_band_eV": {"HSE06": 2.02, "PBE0": 2.41, "r2SCAN": 1.23, "r2SCAN_in_the_large_cell": 1.24}, "below_conduction_band_in_HSE06_eV": 3.66}, {"transition": "(0/-1)", "above_valence_band_eV": {"HSE06": 5.57, "PBE0": 5.98, "r2SCAN": 4.71}, "below_conduction_band_in_HSE06_eV": 0.12}], "levels_of_metastable_charges_between": [{"transition": "(+8/+7)", "above_valence_band_eV": {"HSE06": 1.33, "r2SCAN": 0.43}, "below_conduction_band_in_HSE06_eV": 4.35}, {"transition": "(+6/+5)", "above_valence_band_eV": {"HSE06": 1.72, "r2SCAN": 0.73}, "below_conduction_band_in_HSE06_eV": 3.97}, {"transition": "(+5/+4)", "above_valence_band_eV": {"HSE06": 0.32, "r2SCAN": -0.29}, "below_conduction_band_in_HSE06_eV": 5.37}, {"transition": "(+4/+3)", "above_valence_band_eV": {"HSE06": 2.04, "PBE0": 2.42, "r2SCAN": 1.09, "r2SCAN_in_the_large_cell": 1.15}, "below_conduction_band_in_HSE06_eV": 3.64}, {"transition": "(+3/+2)", "above_valence_band_eV": {"HSE06": 0.88, "PBE0": 1.25, "r2SCAN": 0.25, "r2SCAN_in_the_large_cell": 0.24}, "below_conduction_band_in_HSE06_eV": 4.8}, {"transition": "(+2/+1)", "above_valence_band_eV": {"HSE06": 2.51, "PBE0": 2.9, "r2SCAN": 1.58, "r2SCAN_in_the_large_cell": 1.61}, "below_conduction_band_in_HSE06_eV": 3.18}, {"transition": "(+1/0)", "above_valence_band_eV": {"HSE06": 1.54, "PBE0": 1.92, "r2SCAN": 0.88, "r2SCAN_in_the_large_cell": 0.87}, "below_conduction_band_in_HSE06_eV": 4.15}]}}, "states": [{"method": "HSE06", "charge": 7, "stable_for_fermi_levels_eV": [0.0, 0.47], "net_spin_μB": 0, "structure": "One Lu lies on a 7-fold site of Hf, with 6 O at 2.07 to 2.34 Å and 1 S at 3.42 Å. One S lies between the sites, with 4 O at 1.45 to 1.48 Å and 4 Hf at 2.81 to 3.06 Å. A 3-fold site of O is empty, 2.29 Å from the Lu and 2.51 Å from the S. Those two atoms are 3.42 Å apart. Of the host's other atoms, these have drawn apart: Hf–O from 2.14 to 2.82 Å, Hf–O from 2.14 to 2.83 Å, Hf–O from 2.04 to 2.73 Å and O–Hf from 2.16 to 2.95 Å.", "energy_eV": {"HSE06": 648.733}, "of_which_Kumagai_Oba_correction_eV": 4.944, "nearest_atoms": ["Lu -0.58 -1.36 -0.94", "S 0.34 1.82 -0.06", "O 0.56 0.69 -0.95", "O 0.79 1.53 1.29", "O 1.13 2.91 -0.65", "O -1.06 2.29 0.09", "O -1.25 -2.64 -2.41", "O 1.33 -2.06 -0.50", "O -1.64 -2.75 0.31", "O -1.90 -0.03 0.32", "O -1.48 0.01 -2.54", "Hf 2.21 -1.62 1.31", "Hf -1.33 0.95 2.03", "O -0.13 0.26 3.42", "O 0.74 -2.85 2.03", "O -1.11 2.71 -2.36", "Hf 2.80 1.46 -1.47", "Hf -0.65 4.32 -1.05", "O 2.58 -0.08 2.67", "O 0.23 4.56 0.98"]}, {"method": "HSE06", "charge": 6, "stable_for_fermi_levels_eV": null, "net_spin_μB": 1, "structure": "One O lies between the sites, with 1 S at 1.51 Å, 1 Hf at 2.15 Å and 5 O at 2.36 to 2.74 Å. One Lu lies on a 7-fold site of Hf, with 6 O at 2.06 to 2.34 Å and 1 S at 2.97 Å. One S lies between the sites, with 4 O at 1.51 to 1.82 Å, 4 Hf at 2.79 to 3.03 Å and 1 Lu at 2.97 Å. A 3-fold site of O is empty, 1.29 Å from the O, 2.31 Å from the Lu and 2.37 Å from the S. A 3-fold site of O is empty, 1.73 Å from the O, 4.77 Å from the Lu and 2.54 Å from the S. The two empty sites are 2.83 Å apart. Its largest moments, in μB, are 0.36 on S, 0.27 on O and 0.18 on O.", "energy_eV": {"HSE06": 650.128}, "of_which_Kumagai_Oba_correction_eV": 3.561}, {"method": "HSE06", "charge": 5, "stable_for_fermi_levels_eV": [0.47, 1.29], "net_spin_μB": 0, "structure": "One O lies between the sites, with 1 S at 1.53 Å, 2 Hf at 2.18 to 2.79 Å, 5 O at 2.40 to 2.80 Å and 1 Lu at 2.86 Å. One Lu lies 0.31 Å from a 7-fold site of Hf, with 7 O at 2.05 to 2.86 Å and 1 S at 2.78 Å. One S lies between the sites, with 3 O at 1.53 to 1.55 Å, 1 Lu at 2.78 Å and 4 Hf at 2.83 to 3.06 Å. A 3-fold site of O is empty, 1.08 Å from the O, 2.32 Å from the Lu and 2.29 Å from the S. A 3-fold site of O is empty, 1.96 Å from the O, 4.79 Å from the Lu and 2.72 Å from the S. The two empty sites are 2.83 Å apart.", "energy_eV": {"HSE06": 649.673}, "of_which_Kumagai_Oba_correction_eV": 2.555, "nearest_atoms": ["O 0.27 0.16 0.35", "Lu -0.83 -1.81 -1.42", "S -0.07 0.83 -0.98", "O 0.68 -0.03 -2.00", "O 0.79 2.11 -0.94", "O -1.47 -3.11 -2.87", "O 1.08 -2.56 -0.96", "O 2.51 2.10 2.27", "O -1.88 -3.17 -0.15", "Hf -1.59 0.62 1.41", "Hf 1.94 -2.03 0.82", "Hf 1.34 0.94 3.53", "O -1.73 -0.45 -3.03", "Hf 1.89 3.45 0.76", "O -2.31 -0.47 -0.24", "O -1.82 2.15 -0.05", "O -0.38 -0.04 2.90", "O -1.31 2.22 -2.77", "O 0.52 -3.29 1.55", "O 0.12 2.47 4.06", "O 0.05 4.16 0.51", "O 2.90 -0.39 -0.42", "Hf 2.59 1.06 -1.95", "O 2.37 -0.52 2.22", "Hf -2.92 1.03 -1.80"], "next_state_found": {"method": "HSE06", "higher_by_eV": {"HSE06": 0.42}, "net_spin_μB": 0, "structure": "One Lu lies on a 7-fold site of Hf, with 6 O at 2.06 to 2.35 Å and 1 S at 2.86 Å. One S lies between the sites, with 3 O at 1.50 to 1.55 Å, 3 Hf at 2.61 to 2.88 Å and 1 Lu at 2.86 Å. A 3-fold site of O is empty, 2.33 Å from the Lu and 1.34 Å from the S. Those two atoms are 2.86 Å apart. Of the host's other atoms, these have drawn apart: Hf–O from 2.14 to 2.80 Å and Hf–O from 2.14 to 2.87 Å."}}, {"method": "HSE06", "charge": 4, "stable_for_fermi_levels_eV": null, "net_spin_μB": 1, "structure": "One Lu lies on a 7-fold site of Hf, with 6 O at 2.07 to 2.29 Å and 1 S at 3.11 Å. One S lies between the sites, with 3 O at 1.58 to 1.83 Å, 3 Hf at 2.54 to 3.08 Å and 1 Lu at 3.11 Å. A 3-fold site of O is empty, 2.30 Å from the Lu and 1.97 Å from the S. Those two atoms are 3.11 Å apart. Its largest moments, in μB, are 0.49 on S, 0.14 on O and 0.11 on O.", "energy_eV": {"HSE06": 651.736}, "of_which_Kumagai_Oba_correction_eV": 1.671}, {"method": "HSE06", "charge": 3, "stable_for_fermi_levels_eV": [1.29, 1.7], "net_spin_μB": 0, "structure": "One Lu lies on a 7-fold site of Hf, with 6 O at 2.07 to 2.34 Å and 1 S at 2.79 Å. One S lies 0.99 Å from a 3-fold site of O, with 2 O at 1.56 to 1.59 Å, 3 Hf at 2.44 to 3.08 Å and 1 Lu at 2.79 Å. Those two atoms are 2.79 Å apart. Of the host's other atoms, these have drawn apart: Hf–O from 2.14 to 3.05 Å.", "energy_eV": {"HSE06": 652.253}, "of_which_Kumagai_Oba_correction_eV": 0.937, "nearest_atoms": ["Lu -0.67 0.85 -0.88", "S 0.67 -0.85 0.88", "O 0.65 -1.07 -0.66", "O 0.85 -2.23 1.65", "O -1.29 2.20 -2.33", "O 1.26 1.66 -0.43", "O -1.68 2.26 0.39", "O -1.56 -0.44 -2.47", "O -2.18 -0.45 0.26", "Hf -1.44 -1.56 1.89", "O 3.13 -0.50 0.15", "Hf 2.17 1.20 1.39", "O -0.25 -0.79 3.45", "O 2.60 -0.34 2.79"], "next_state_found": {"method": "HSE06", "higher_by_eV": {"HSE06": 0.1}, "net_spin_μB": 0, "structure": "One S lies between the sites, with 3 O at 1.65 to 1.93 Å, 3 Hf at 2.53 to 3.12 Å and 1 Lu at 2.98 Å. One Lu lies on a 7-fold site of Hf, with 6 O at 2.12 to 2.32 Å and 1 S at 2.98 Å. A 3-fold site of O is empty, 1.90 Å from the S and 2.25 Å from the Lu. Those two atoms are 2.98 Å apart."}}, {"method": "HSE06", "charge": 2, "stable_for_fermi_levels_eV": null, "net_spin_μB": 1, "structure": "One S lies between the sites, with 2 O at 1.68 to 1.99 Å, 2 Hf at 2.49 to 2.60 Å and 1 Lu at 2.72 Å. One Lu lies on a 7-fold site of Hf, with 6 O at 2.11 to 2.34 Å and 1 S at 2.72 Å. A 3-fold site of O is empty, 1.50 Å from the S and 2.27 Å from the Lu. Those two atoms are 2.72 Å apart. Its largest moments, in μB, are 0.45 on S, 0.25 on O and 0.14 on O.", "energy_eV": {"HSE06": 654.424}, "of_which_Kumagai_Oba_correction_eV": 0.476}, {"method": "HSE06", "charge": 1, "stable_for_fermi_levels_eV": [1.7, 2.31], "net_spin_μB": 0, "structure": "One S lies between the sites, with 1 O at 1.69 Å, 3 Hf at 2.51 to 2.68 Å and 1 Lu at 2.69 Å. One Lu lies on a 7-fold site of Hf, with 6 O at 2.09 to 2.28 Å and 1 S at 2.69 Å. A 3-fold site of O is empty, 1.31 Å from the S and 2.31 Å from the Lu. Those two atoms are 2.69 Å apart.", "energy_eV": {"HSE06": 655.657}, "of_which_Kumagai_Oba_correction_eV": 0.15, "nearest_atoms": ["S 0.67 0.94 0.23", "Lu -0.77 -0.90 -1.10", "O 0.62 0.77 -1.45", "O -1.39 -2.28 -2.53", "O 1.13 -1.83 -0.66", "O -1.80 -2.31 0.20", "Hf 1.99 -1.21 1.11", "O -1.74 0.37 -2.69", "O -2.21 0.44 0.06", "Hf -1.28 1.62 1.66", "O -0.26 0.65 3.22", "O 0.50 2.73 2.00", "O 3.14 0.40 -0.13", "Hf 2.40 1.96 -1.45", "O 0.61 -2.49 1.88", "O 1.13 3.49 -0.80", "O 2.49 0.34 2.49"], "next_state_found": {"method": "HSE06", "higher_by_eV": {"HSE06": 0.06}, "net_spin_μB": 0, "structure": "One Lu lies on a 7-fold site of Hf, with 6 O at 2.13 to 2.28 Å and 1 S at 3.29 Å. One S lies between the sites, with 1 O at 1.69 Å and 3 Hf at 2.49 to 2.61 Å. A 3-fold site of O is empty, 2.24 Å from the Lu and 1.32 Å from the S. Those two atoms are 3.29 Å apart."}}, {"method": "HSE06", "charge": 0, "stable_for_fermi_levels_eV": null, "net_spin_μB": 1, "structure": "One S lies between the sites, with 8 O at 2.35 to 3.00 Å, 3 Hf at 2.44 to 2.76 Å and 1 Lu at 2.89 Å. One Lu lies on a 7-fold site of Hf, with 6 O at 2.13 to 2.30 Å and 1 S at 2.89 Å. A 3-fold site of O is empty, 1.03 Å from the S and 2.20 Å from the Lu. Those two atoms are 2.89 Å apart. Its largest moments, in μB, are 0.55 on S and 0.28 on O.", "energy_eV": {"HSE06": 658.39}, "of_which_Kumagai_Oba_correction_eV": 0}, {"method": "HSE06", "charge": -1, "stable_for_fermi_levels_eV": [2.31, 5.68], "net_spin_μB": 0, "structure": "One S lies 0.82 Å from a 3-fold site of O, with 3 Hf at 2.38 to 2.91 Å, 1 Lu at 2.64 Å and 8 O at 2.66 to 3.00 Å. One Lu lies on a 7-fold site of Hf, with 6 O at 2.14 to 2.33 Å and 1 S at 2.64 Å. Those two atoms are 2.64 Å apart.", "energy_eV": {"HSE06": 660.276}, "of_which_Kumagai_Oba_correction_eV": 0.041, "nearest_atoms": ["S 0.23 0.15 1.29", "Lu -0.23 -0.15 -1.29", "O 0.95 1.49 -1.96", "O 1.65 -1.16 -0.95", "O -0.92 -1.63 -2.75", "O -1.40 -1.76 -0.09", "O -1.41 0.98 -2.95", "O -1.87 1.14 -0.24", "Hf -0.83 2.28 1.42", "Hf 2.46 -0.63 0.92", "O 1.26 -2.28 1.53", "O -0.12 1.72 3.51", "O -2.33 1.01 2.37", "Hf -1.05 -0.04 3.90", "O -1.77 -1.57 2.54"], "next_state_found": {"method": "HSE06", "higher_by_eV": {"HSE06": 0.17}, "net_spin_μB": 0, "structure": "One S lies 0.77 Å from a 3-fold site of O, with 4 Hf at 2.36 to 3.08 Å, 1 Lu at 2.43 Å and 7 O at 2.68 to 2.95 Å. One Lu lies on a 7-fold site of Hf, with 6 O at 2.18 to 2.28 Å and 1 S at 2.43 Å. Those two atoms are 2.43 Å apart."}}, {"method": "HSE06", "charge": -2, "stable_for_fermi_levels_eV": null, "net_spin_μB": 1, "structure": "One Lu lies on a 7-fold site of Hf, with 6 O at 2.14 to 2.34 Å and 1 S at 2.63 Å. One S lies 0.81 Å from a 3-fold site of O, with 3 Hf at 2.37 to 2.93 Å, 1 Lu at 2.63 Å and 8 O at 2.64 to 2.98 Å. Those two atoms are 2.63 Å apart. Its largest moments, in μB, are 0.33 on Hf.", "energy_eV": {"HSE06": 665.953}, "of_which_Kumagai_Oba_correction_eV": 0.226}, {"method": "HSE06", "charge": -3, "stable_for_fermi_levels_eV": null, "net_spin_μB": 0, "structure": "One Lu lies on a 7-fold site of Hf, with 6 O at 2.14 to 2.35 Å and 1 S at 2.63 Å. One S lies 0.79 Å from a 3-fold site of O, with 3 Hf at 2.37 to 2.96 Å, 8 O at 2.62 to 3.01 Å and 1 Lu at 2.63 Å. Those two atoms are 2.63 Å apart.", "energy_eV": {"HSE06": 671.921}, "of_which_Kumagai_Oba_correction_eV": 0.599}, {"method": "HSE06", "charge": -5, "stable_for_fermi_levels_eV": null, "net_spin_μB": 0, "structure": "One Lu lies on a 7-fold site of Hf, with 6 O at 2.12 to 2.32 Å and 1 S at 2.49 Å. One S lies 0.31 Å from a 4-fold site of O, with 3 Hf at 2.39 to 2.46 Å, 1 Lu at 2.49 Å and 8 O at 2.74 to 2.97 Å. Those two atoms are 2.49 Å apart.", "energy_eV": {"HSE06": 684.778}, "of_which_Kumagai_Oba_correction_eV": 1.845}], "search": {"charges_tried": [-5, -4, -3, -2, -1, 0, 1, 2, 3, 4, 5, 6, 7, 8], "r2SCAN_relaxations_in_the_small_cell": 885, "r2SCAN_relaxations_in_the_main_cell": 91, "HSE06_relaxations": 44}, "host_crystal": {"lattice": "relaxed in r²SCAN", "primitive_cell_Å": ["5.1140 0.0000 -0.0063", "0.0000 5.1815 0.0000", "-0.8642 0.0000 5.2243"], "atoms_Å": ["Hf 0.8923 0.2168 1.5230", "Hf 3.3574 4.9648 3.6950", "Hf 3.7896 2.8075 1.0828", "Hf 0.4602 2.3740 4.1351", "O -0.1845 3.8465 2.7241", "O 4.4343 1.3350 2.4938", "O 4.0022 1.2557 5.1060", "O 0.2476 3.9258 0.1120", "O 1.6318 0.8613 3.4243", "O 2.6180 4.3202 1.7937", "O 2.1859 3.4521 4.4058", "O 2.0639 1.7294 0.8121"], "static_permittivity_in_r2SCAN_xx_yy_zz": [19.8, 18.3, 15.0], "supercells": {"small": {"atoms": 96, "nearest_image_Å": 10.6}, "main": {"atoms": 144, "nearest_image_Å": 12.4, "matrix": [[-1, 2, -1], [1, 2, 1], [2, -1, -1]], "k_point": [0.23, -0.23, -0.208]}, "large": {"atoms": 288, "nearest_image_Å": 15.9}}}, "notes_on_the_results": {"notes_with_values_in_HSE06_unless_they_name_another_method": ["Lu_Hf–S_O(+7) moves, in r²SCAN, by -0.31 eV in the large cell, so its energy isn't converged with the size.", "Lu_Hf–S_O(+7) has a charge correction of 4.9 eV, so its energy is less sure.", "Lu_Hf–S_O(+7) fits a point charge poorly, so its correction may be off by 0.3 eV, by a rough estimate.", "Lu_Hf–S_O(+5) has more of the host's atoms off their sites than at -1, so its further carriers may be held by the rearranged host as much as by the defect.", "Lu_Hf–S_O(+5) has a charge correction of 2.6 eV, so its energy is less sure.", "Lu_Hf–S_O(+5) fits a point charge poorly, so its correction may be off by 0.2 eV, by a rough estimate.", "Lu_Hf(+2) has a state in which atoms of the host have joined or left their sites to take the further holes, which isn't counted. It would lie under the less positive charges for a Fermi level below 0.54 eV.", "S_O(+8) moves, in r²SCAN, by -0.21 eV in the large cell, so its energy isn't converged with the size.", "S_O(+8) has a charge correction of 6.5 eV, so its energy is less sure.", "S_O(+8) fits a point charge poorly, so its correction may be off by 0.3 eV, by a rough estimate.", "S_O(+6) has more of the host's atoms off their sites than at 0, so its further carriers may be held by the rearranged host as much as by the defect.", "S_O(+6) has a charge correction of 3.7 eV, so its energy is less sure.", "S_O(+6) fits a point charge poorly, so its correction may be off by 0.2 eV, by a rough estimate.", "S_O(+6) has a state in which atoms of the host have joined or left their sites, which isn't counted, whether the host or a guest holds the further holes. It would lie under the less positive charges for a Fermi level below 1.60 eV. The state that is given lies 1.44 eV above it.", "The search of Lu_Hf–S_O went no further than +8, its own limit, though its parts alone reach +9 in all, so near the valence band a level may be missing and the binding too weak.", "In HSE06 the host traps a hole by itself, 0.10 eV from the band's edge, so a further one that a defect holds no more than 0.05 eV deeper isn't counted."]}, "run_times": ["search of many r²SCAN relaxations, four at a time, in the small cell, 16 runs (96 atoms): 1,822 to 6,131 s each on 16 vCPUs (AMD EPYC).", "r²SCAN relaxation, in the main cell, 100 runs: 79 to 749 s each on 8 vCPUs (AMD EPYC, Intel Xeon).", "HSE06 band edges, in the primitive cell (12 atoms): 17 s on 32 vCPUs (AMD EPYC).", "r²SCAN band edges, in the primitive cell, 2 runs (12 atoms): 8 to 42 s each on 32 vCPUs (AMD EPYC).", "HSE06 relaxation, in the main cell, 45 runs: 7 to 29 s each on one H100.", "r²SCAN relaxation, in the large cell: 94 s on 32 vCPUs (AMD EPYC).", "r²SCAN relaxation, in the large cell, 6 runs: 7 to 13 s each on one H100.", "PBE0 relaxation, in the main cell, 7 runs: 7 to 10 s each on one H100.", "PBE0 band edges, in the primitive cell (12 atoms): 15 s on 32 vCPUs (AMD EPYC)."]}